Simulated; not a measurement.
{"formula": "CuZn4Ga", "space_group": "I4/mcm", "property": "optical response and colour of a metal", "method": {"name": "r²SCAN", "program": "dft", "known_error": "In our tests on 21 metals, its reflectance near 633 nm missed the measured one by 4 percentage points in the median, but by 19 to 28 in copper, TiN and AuAl₂, and in an earlier test by 38 in VN."}, "notes": ["The spectrum is that of independent particles, without local fields or spin–orbit coupling. The free electrons' damping isn't calculated, but taken as 0.1 eV. The transitions between bands are smeared by 0.1 eV, and their lifetimes, which would smooth peaks and dips, are left out.", "A reflectance is a flat surface's at normal incidence, and the colour is that of its mirror reflection in daylight. They and ε are means over polarisations. The film is free-standing and has that mean ε, and the sunlight is AM1.5G. The sphere is far smaller than the wavelength, and a value for a range is a mean over photon energy.", "The lowest plasmon is taken as the first energy at which ε₁ rises through zero with an ε₂ under 2, or under 5 if that zero is sharp. The strongest peak of energy loss can lie far higher. Over 8 eV ε₁ often grazes zero, so the plasmon can be many eV wide, and another zero could have counted. Its energy hasn't been tested against measurement."], "values": {"unscreened_plasma_energy_of_free_electrons_eV": 6.68, "least_unscreened_plasma_energy_over_polarisations_eV": 6.38, "polarisation_of_plasmon_and_onset": "none, as they are those of the mean ε", "lowest_plasmon_eV": 12.74, "interband_onset_eV": null, "reflectance_percent": {"450 nm": 76, "550 nm": 75, "633 nm": 77, "650 nm": 77}, "permittivity_at_633_nm": {"ε1": -23, "ε2": 30}, "interband_ε2": {"0.5 eV": 104, "0.75 eV": 89, "1 eV": 47, "1.25 eV": 41, "1.5 eV": 37, "2 eV": 28, "3 eV": 12, "5 eV": 3.8}, "plasmonic_quality_−ε1/ε2_at_633_nm": 0.78, "colour_CIELAB": {"L*": 90, "a*": 1, "b*": 0, "C*": 1}, "sunlight_absorbed_by_an_opaque_piece_percent": 22, "daylight_through_a_10_nm_film_percent": 13, "width_of_hyperbolic_range_eV": 0.0, "absorption_of_a_small_sphere_in_water_um2_per_um3": {"400 to 700 nm": 8.0, "700 to 1350 nm": 2.5}, "mean_interband_ε2_from_800_to_2500_nm": 60}, "structure": {"cell": {"a": 6.203, "c": 9.354}, "sites": [["Cu", "4a", 0, 0, 0.25], ["Zn", "16l", 0.1481, 0.6481, 0.1408], ["Ga", "4c", 0, 0, 0]], "relaxed_in": "r²SCAN", "starting_structure": "a calculated one from the Alexandria database"}, "ground_state": {"method": "r²SCAN", "program": "dft", "energy_above_hull_meV_per_atom": 60, "magnetic_order": "none"}, "notes_on_the_results": {"notes": ["The free electrons' plasma energy is 6.68 eV (6.8 across c and 6.4 along c). With the transitions between bands, the lowest plasmon lies at 12.74 eV, where the mean ε₁ rises through zero and ε₂, with the free electrons' part, is 0.78.", "The mean ε₂ of the transitions between bands is already over 1 at 0.3 eV, the lowest energy that is looked at, so no onset is given. A clear window, in which it stays under 1 just above the plasmon, is looked for only where the plasmon lies under 5 eV.", "At 633 nm, depending on the polarisation, it reflects 79% across c and 72% along c, a contrast of 7 points.", "The absorption of a small sphere of it in water has no strong, clear peak between 0.5 and 5 eV, but rises to 99 μm² per μm³ by 5 eV. The sphere's plasmon needs ε₁ near −3.5 and a small ε₂.", "From 1.44 eV to 1.63 eV, ε₁ is negative for one polarisation and positive for another. But to count as hyperbolic it has to be larger in size than ε₂ in both, and no such range is 0.05 eV wide. Within that stretch it comes nearest at 1.52 eV, where ε is −35 + 38i across c and 5.0 + 39i along c.", "The remaining notes are on the crystal's structure and ground state.", "The crystal's relaxation began in space group Fmmm with 12 atoms in the primitive cell, and ended within 0.03 Å of the higher symmetry of space group I4/mcm."]}, "run_times": {"this_property": ["r²SCAN single point with independent-particle optics (12 atoms, 7×7×7 k-mesh, 138 bands, k·p interpolation between the k-points): 3.1 min on 4 vCPUs (Intel Xeon)."]}}